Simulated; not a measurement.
{"formula": "AgReCl6", "space_group": "C2/m", "property": "refractive index and optical absorption", "method": {"name": "r²SCAN+rVV10 by independent particles, moved to HSE06's gap, without excitons, local fields, phonons or spin–orbit coupling", "program": "dft", "known_error": "We have no test on magnets, and in our tests on 54 other crystals with direct gaps over 1.2 eV, it missed the refractive index measured below the gap by 3% on average."}, "notes": ["Spin–orbit coupling, which is left out, may change the gap and this spectrum.", "The onsets share the error of HSE06's gap. In our one test on a magnet of a 4d or 5d metal HSE06's gap was about 2 eV wider than the measured one, and in 44 magnetic insulators of 3d metals it missed by 0.7 eV on average.", "The remaining notes are on the crystal's structure and ground state.", "Without a U, the gap in r²SCAN+rVV10 of a compound with moments on an open d shell can be several times too narrow.", "The magnetic orders were compared without spin–orbit coupling, which is strong on Re, and can change which is lowest.", "r²SCAN+rVV10 can choose the wrong magnetic order, or give one to a crystal that really has none."], "caution": "Some of these results are doubtful; see the notes after them.", "values": {"refractive_index_at_long_wavelengths": 2.65, "electronic_permittivity": 7.01, "refractive_index_at_589_nm": 2.32, "refractive_index_at_589_nm_by_polarisation": {"at 46° from c": 2.02, "at 46° from b": 2.24, "at 18° from a": 2.65}, "birefringence_at_long_wavelengths": 0.54, "birefringence_at_589_nm": 0.634, "abbe_number": null, "onset_of_direct_absorption_at_1_per_μm_eV": 1.07, "onset_above_band_gap_eV": 0.11, "onset_of_direct_absorption_at_10_per_μm_eV": 1.09, "direct_absorption_at_589_nm_per_μm": 5.3, "efficiency_of_an_ideal_solar_cell_0.5_μm_thick_by_direct_absorption_percent": 25.7}, "structure": {"cell": {"a": 6.464, "b": 10.262, "c": 6.142, "beta": 107.66}, "sites": [["Ag", "2a", 0, 0, 0], ["Re", "2d", 0, 0.5, 0.5], ["Cl", "4i", 0.2587, 0, 0.7073], ["Cl", "8j", 0.2025, 0.3382, 0.7381]], "relaxed_in": "r²SCAN+rVV10", "starting_structure": "a calculated one from the Alexandria database"}, "ground_state": {"method": "r²SCAN+rVV10", "program": "dft", "energy_above_hull_meV_per_atom": 27, "magnetic_order": "antiferromagnetic"}, "notes_on_the_results": {"notes": ["Every transition is moved up by 0.87 eV, which makes the least direct gap 1.07 eV, as in HSE06. The band gap in HSE06 is 0.95 eV, and without phonons nothing is absorbed between the two.", "The transition across r²SCAN+rVV10's least direct gap is weak: its Kane energy 2|p|²/m is 0.02 eV, as a mean over polarisations. No transition at that point up to 3.0 eV higher has a mean Kane energy of 1 eV. But absorption is strong just above that gap, so the transition across the least direct gap doesn't describe the edge.", "The polarisations' onsets lie close together: their spread, from where one reaches 1 per μm to where all do, is 0.02 eV.", "Up to 8 eV, the mean ε₂, smoothed by 0.1 eV, has 6 peaks, of which the lowest in energy and the most prominent are 7.9 at 1.2 eV, 3.8 at 3.8 eV, 3.4 at 4.6 eV and 2.8 at 6.0 eV.", "Light of 589 nm lies above the direct gap, so the index there is the real part of a complex one, which we haven't tested and which can change fast with the wavelength. The mean index rises by 0.3687 from 656 to 486 nm, for an Abbe number of 3.6, which doesn't count, since the crystal absorbs at or near those wavelengths.", "Sunlight (AM1.5G) offers 50.8 mA/cm² above the band gap of 0.95 eV, of which a film 500 nm thick on a mirror, with no reflection at its front, absorbs 42.3 by direct transitions. With only the radiative loss of a perfect absorber with that gap, a film's efficiency would be 25.7%. That is as uncertain as the absorption near the edge.", "The shift exceeds the gap that it corrects, so the strength of the absorption near the edge is uncertain. Where that absorption is strong, the index is uncertain too, even at long wavelengths. In a magnet one shift for all transitions is crude, and those within an ion's own shell, which colour many such crystals, are missing. Its magnetic order, with its orbitals, has less symmetry than the given structure, and so adds to any difference between polarisations. Domains, or warmth, would average that part out. Local fields would lower the index and the absorption most for light polarised perpendicular to its layers. In our tests on four layered semiconductors, that index less the one within the layers was 0.2 to 0.6 too high, so a large birefringence may be half the real one, and a small one many times too small or of the wrong sign. If p, d or f levels of Re form a band edge, spin–orbit coupling mixes them, which can brighten a weak or forbidden transition, though not one that parity forbids.", "The remaining notes are on the crystal's structure and ground state.", "In its magnetic order, a distortion strains the crystal by up to 1.0% and shifts atoms by up to 0.06 Å, which is averaged out in the structure that is given."]}, "run_times": {"this_property": ["HSE06 single point with band energies, 2 runs (16 atoms, 24 k-points, bands at 9 k-points, spin-polarised): 81 s to 2.6 min each on 16 vCPUs (Intel Xeon).", "PBEsol+U single point, 4 runs (16 atoms, 9 k-points, spin-polarised): 10 to 16 s each on 4 vCPUs (Intel Xeon), summing to 48 s.", "PBEsol+U search for the lowest filling of the orbitals (16 atoms, 9 k-points, spin-polarised, light settings): 76 s on 4 vCPUs (Intel Xeon).", "PBEsol+U single point (16 atoms, 9 k-points, spin-polarised): 24 s on 4 vCPUs (Intel Xeon).", "r²SCAN+rVV10 single point with independent-particle optics (16 atoms, 256 k-points, 158 bands, k·p interpolation between the k-points, spin-polarised): 4.8 min on 16 vCPUs (Intel Xeon).", "r²SCAN+rVV10 single point with independent-particle optics (16 atoms, 256 k-points, 1 k-point for the optics, 31 empty bands, spin-polarised): 2.7 min on 16 vCPUs (Intel Xeon).", "Together these used 3.2 vCPU-hours."]}}